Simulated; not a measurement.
{"title": "Selective deposition: Mn(iPr-amd)₂ [bis(N,N'-diisopropylacetamidinato)manganese] on a layer of the inhibitor SiMe₃(NMe₂) [(dimethylamino)trimethylsilane] on methylated amorphous SiO₂ (a model of SiOCH), with 2.8 Si–CH₃ and 1.4 OH per nm²", "layer": {"each_molecule_binds_by": "SiMe₃(NMe₂) + H* → SiC₃H₉* + C₂H₇N", "molecules_in_the_full_cell": 1, "molecules_per_nm2": 0.7, "note": "The layer is taken as given here, whether or not it would form and last at a process's temperature."}, "notation": "A star marks what is bound to the surface, and an inhibitor's group is written as its formula in square brackets.", "series": [{"series": "Selective deposition: Mn(iPr-amd)₂ [bis(N,N'-diisopropylacetamidinato)manganese] on a layer of SiMe₃(NMe₂) [(dimethylamino)trimethylsilane] on each surface", "what_changes": "the surface"}, {"series": "Selective deposition: each precursor on a layer of SiMe₃(NMe₂) [(dimethylamino)trimethylsilane] on methylated amorphous SiO₂ (a model of SiOCH), with 2.8 Si–CH₃ and 1.4 OH per nm²", "what_changes": "the precursor"}, {"series": "Selective deposition: Mn(iPr-amd)₂ [bis(N,N'-diisopropylacetamidinato)manganese] on a layer of each inhibitor on methylated amorphous SiO₂ (a model of SiOCH), with 2.8 Si–CH₃ and 1.4 OH per nm²", "what_changes": "the inhibitor"}], "method": {"slab": "The slab was cut from a glass that the learned potential PET-MAD-S 1.6 quenched from the melt, and that r²SCAN+rVV10 relaxed to zero stress. Its lower part is held, and the cut bonds there are capped with H or OH. That potential chose which silanols to condense, and CH₃ then took the place of four of the six OH that were left. One OH lies in the open, and the other is sheltered, on a Si that also bears a CH₃. r²SCAN+rVV10 relaxed that, and found none of a learned potential's annealed forms lower. Learned potentials proposed the layer's packing. For this record DFT relaxed all but the 34 held atoms of the slab's 121 (Si₃₀C₇H₂₈O₅₆), in a periodic cell of 12.05 by 12.04 Å at 91° (1.45 nm²) that is 30 Å high.", "dft": "Plane-wave PAW DFT, with a cutoff of 540 eV (around which the plane waves fade out), the Γ point alone, Gaussian smearing of 0.01 eV and a dipole correction. Each gas is one molecule in a box, at the same cutoff. Structures were converged on r²SCAN+rVV10's own forces, to 0.05 eV/Å, or at worst 0.1, unless a doubt says otherwise, by our optimiser, in which a learned potential only chooses the next point. Each energy is then a single point with a search for lower electronic states, magnetic ones included. The values in HSE06-D3(BJ), optB88-vdW, rev-vdW-DF2 and ωB97M-V are such single points on r²SCAN+rVV10's structures, and not those methods' own minima or saddles.", "search": "The structures were proposed by the potential PET-MAD (PET-MAD-S 1.6, learned from r²SCAN without spin), with D3(BJ) added. For binding, the whole precursor was dropped on the layer from up to 30 starts, and the lowest were briefly annealed with the layer. A reaction's own start counts as bound too, unless the potential's way in to it has a hump that would hinder it. A lower start behind such a hump is noted, or listed as a reaction if it binds by over 1.8 eV. Each search's energies count from the lowest, in DFT, of a few forms of the layer alone, among them any lower one that it had itself made. These reactions were searched, unless a note says otherwise: the sort that is fastest on the clean face and up to two others, at the roomiest places that the layer leaves, and the likeliest of a few sorts of attack on the inhibitor. For each, the precursor was lowered into the layer from up to 30 starts, held with its bonds half made, and annealed. The lowest structures were climbed to saddles, or scanned along those bonds. Where the top was low, the precursor was also drawn back out by stages, to look for a higher point on its way in. DFT then converged the best path's top and its products, but didn't follow the path between them. A saddle has a negative curvature in DFT along the reacting bonds, and may have soft unstable motions besides. Where none was reached, the top is a structure that springs held, without the springs' energy, which can lie above or below the true saddle. Where the way in has a top too, the values are for the one whose free energy at 500 K is estimated to be higher, and each rate takes whichever is higher by its own method and temperature. A second learned potential also annealed some of the best structures, and its structure is used where DFT found that clearly lower. A lower pose or path, or another reaction altogether, may exist.", "warnings": "The optimiser's points go through the program's interface for dynamics, which can warn of a trajectory's energy whenever the search jumps to an unrelated structure. A real change of electronic state at a given structure shows against its single point, and is then listed as a doubt.", "states": "All of these are r²SCAN+rVV10's, unless a key names another method. An atom's number is its place in the cell, and a bonded neighbour is any atom within about 1.3 times the sum of the covalent radii, which at a saddle can be a mere contact. Energies count from the surface before the step, with any arriving gas far away. Atoms' moments are Hirshfeld's. A slab's gap and edges are those of the whole thin slab at its k-points, surface states and underside included, so they aren't the material's own. The dipole is the whole cell's, and is positive where its positive end is on top. The room above a site is the mean distance to the inhibitors' nearest heavy atom from points 1.5, 3 and 4.5 Å above it, each counted up to 6 Å. Positions are those of the precursor and the atoms that hold it, with the vacuum along +z.", "rates": "Rates are by transition-state theory, from each named method's energies on r²SCAN+rVV10's structures, with a value for each temperature. The spread is the range of the methods' logarithms. rev-vdW-DF2 and optB88-vdW are close kin, so their agreement shows little. Gases are ideal, with their translation, rigid rotation, symmetry number and spin. Estimated vibrations come from a rule of ours, which turns a gas's rigid motions into soft vibrations and is fitted to calculated ones, so their prefactors are only typical ones. On 919 calculated states, most of them outside that fit, it misses the free energy's thermal part by 12% on average (about 13-fold in a rate at 280 °C), and by far more with bulky ligands, so it's shifted to match a like calculated state where there is one. For a bulky precursor that is bonded or reacting on an insulator's layer, that shift instead comes from fits of ours to how tightly its structure is held, made on about 4,000 calculated states. With each face left out in turn, they miss those states' thermal part by 5% on average (about threefold in a rate at 250 °C). They're less sure in the most crowded states, and at a top that is no saddle. Every site is taken to cover 0.2 nm², to match the calculated one, to ignore its neighbours and to trap each molecule that strikes it while it's empty. Desorption follows from that by detailed balance. “At once” marks a constant over kT/h, about 10¹³ s⁻¹, where this theory fails and no spread is given. A reaction's rate is how fast an unreacted site is converted for good, if that were its only reaction. A product can fall back until its by-product leaves, or until a further step uses it up, which is assumed to take a second. Only the time that a site spends unreacted is counted, so a rate can exceed that step's. A reaction with no barrier, whose product lies below the bound molecule, is taken straight from the gas, with no wait as that molecule, so its rate is an upper limit. The rate includes the wait for a molecule, so it can't exceed the collisions, and methods that all reach that limit may still differ on the barrier. Tunnelling, other conformers and a weakly bound molecule's free gliding are left out, so the spread isn't the whole error. These are single steps on an ideal face, and not rates of growth."}, "known_errors": ["A second check judged r²SCAN+rVV10's mean errors by pass marks that we fixed beforehand. Its measurements are mostly of small molecules, and its desorptions mostly of weakly bound ones, near 200 K. The 55 free-energy barriers to desorption from metals were 22% off, mostly too high, which passes, but is no better than guessing one value for all (rev-vdW-DF2 was 30% off, mostly too low, and misses). Without Au and Ag r²SCAN+rVV10's error is 32%, which would miss. The 31 on bare oxides and graphite were 18% off, which passes (rev-vdW-DF2 was 29% off, and misses). The 20 prefactors of desorption were 1.5 decades off, mostly too high, which only just passes, but is no better than guessing one value for all. The 16 free-energy barriers to a first reaction on metals were 26% off, mostly too low, which misses (rev-vdW-DF2 was 26% off, mostly too low, and misses). The 14 free-energy barriers to a layer's decomposition on metals were 51% off, mostly too high, which misses, and is no better than guessing one value for all (rev-vdW-DF2 was 50% off, and misses). The worst was four times too high, in a perfect layer that left its fragments no free site, and 3 more layers gave no value. The 10 chances that a precursor reacts at a collision were 4.2 decades off, too high in 8, which misses, and is no better than guessing one value for all (rev-vdW-DF2 was 4.0 decades off, too high in 8, and misses). About half of those references are our estimates from the dose that saturates a face, whereas the calculation is for its best site. The 12 chances that H₂ or CH₄ reacts at a collision with a metal were 1.6 decades off, too high in 12, which passes (rev-vdW-DF2 was 1.0 decades off, too high in 10, and passes). The 43 full layers' densities were 27% off, which misses. On metals the outcome was right for 42 of 43 molecules that react on heating, and 18 of 27 that leave whole, which misses. Another 5 of its slowest cases hadn't ended. No rate was checked for a precursor of Mo, Ru or Hf, on a native oxide, or for any precursor on a layer.", "The layer is one packing in a small periodic cell, on an ideal slab, and a missing molecule repeats in every cell. A real layer has a range of gaps, and boundaries and dirt, and can spread aside to make room. A co-reactant can also change it, as by hydrolysing a silane's remaining ligands. So these numbers don't say whether a real film grows. No barrier in a layer has been checked against a measurement.", "Forty cases on layers were searched again, from another seed and with twice the effort. In r²SCAN+rVV10, 76 bound states moved by 0.06 eV on average (5% of the binding), and three were lower by 0.2 to 0.9 eV. 126 reactions' tops moved by 0.15 eV (13% of their mean distance from the gas's level): 12 were lower by 0.2 to 1.3 eV, and 14 higher by 0.2 to 1.0. Both searches share their potentials and their rules for sites, and can miss the same path.", "Outside the rates, energies are electronic ones, extrapolated to no smearing, with no zero-point, thermal or entropy terms and no spin–orbit coupling. They hold for this slab and coverage, and the slab's size wasn't varied for this case.", "These are calculated steps on ideal slabs, and no forecast of whether or where a film grows, even where the methods agree. A rule that we built on such steps called 22 of 50 published cases of selective deposition rightly (44%), where always saying “no selectivity” gets 25.", "The SiOCH slab may not be in its lowest form. "], "doubts": ["This is one patch of 1.5 nm² of one glass, whose sites differ from each other and from other patches'. It has strained small rings, and hollows about 5 Å deep. Its methyls are all on top, where a real low-k film also has them inside, and often pores."], "run_times": ["annealing of the layer with the learned potential PET-MAD and D3(BJ) (121 atoms): 353 s on 16 vCPUs (AMD EPYC).", "search for the precursor's poses on the layer with the learned potential PET-MAD and D3(BJ) (176 atoms): 872 s on 16 vCPUs (Intel Xeon).", "search for the precursor's reaction in the layer with the learned potential PET-MAD and D3(BJ), 2 runs (176 atoms): 3,940 to 4,574 s each on 16 vCPUs (AMD EPYC).", "r²SCAN+rVV10 relaxation of a molecule in the DFT code, with the learned potential PET-MAD choosing the steps, 3 runs (40 to 55 atoms): 56 to 188 s each on 16 vCPUs (AMD EPYC, Intel Xeon).", "r²SCAN+rVV10 single point of a molecule in the DFT code, with a search for lower electronic states, 3 runs (40 to 55 atoms): 37 to 228 s each on 16 vCPUs (AMD EPYC, Intel Xeon).", "r²SCAN+rVV10 relaxation, with the learned potential PET-MAD choosing the steps, 12 runs (121 to 176 atoms): 27 to 1,527 s each on 16 vCPUs (AMD EPYC, Intel Xeon).", "anneals by molecular dynamics, and relaxations with a learned potential, and not DFT, 3 runs (176 atoms): 137 to 172 s each on one shared H100.", "r²SCAN+rVV10 single point, with a search for lower electronic states, 11 runs (121 to 176 atoms): 78 to 479 s each on 16 vCPUs (AMD EPYC, Intel Xeon).", "r²SCAN+rVV10 search for a saddle in the DFT code, with the learned potential PET-MAD choosing the steps, 4 runs (176 atoms): 500 to 1,931 s each on 16 vCPUs (AMD EPYC, Intel Xeon).", "r²SCAN+rVV10 relaxation of a molecule in the DFT code, with the learned potential PET-MAD choosing the steps (28 atoms): 68 s on 8 vCPUs (AMD EPYC).", "r²SCAN+rVV10 single point of a molecule in the DFT code, with a search for lower electronic states (28 atoms): 64 s on 8 vCPUs (AMD EPYC).", "search for a free molecule's chelates with the learned potential PET-MAD and D3(BJ), 2 runs (40 atoms): 83 to 95 s each on 8 vCPUs (AMD EPYC).", "rev-vdW-DF2 single point, with a search for lower electronic states (121 atoms): 50 s on 16 vCPUs (AMD EPYC).", "optB88-vdW single point, with a search for lower electronic states (121 atoms): 70 s on 16 vCPUs (AMD EPYC).", "HSE06-D3(BJ) single point, with a search for lower electronic states (121 atoms): 13 s on one H200.", "ωB97M-V single point, with a search for lower electronic states (121 atoms): 31 s on one H200.", "rev-vdW-DF2 single point of a molecule in the DFT code, with a search for lower electronic states, 2 runs (40 to 55 atoms): 45 to 89 s each on 16 vCPUs (AMD EPYC, Intel Xeon).", "optB88-vdW single point of a molecule in the DFT code, with a search for lower electronic states, 2 runs (40 to 55 atoms): 70 to 127 s each on 16 vCPUs (AMD EPYC, Intel Xeon).", "HSE06-D3(BJ) single point of a molecule in the DFT code, with a search for lower electronic states, 3 runs (28 to 55 atoms): 89 to 199 s each on 16 vCPUs (AMD EPYC, Intel Xeon).", "a run of the DFT code that needed more memory, 2 runs (55 to 176 atoms): 615 to 1,775 s each on 16 vCPUs (AMD EPYC, Intel Xeon).", "ωB97M-V single point of a molecule in the DFT code, with a search for lower electronic states (55 atoms): 325 s on 32 vCPUs (AMD EPYC).", "rev-vdW-DF2 single point of a molecule in the DFT code, with a search for lower electronic states (28 atoms): 80 s on 8 vCPUs (Intel Xeon).", "optB88-vdW single point of a molecule in the DFT code, with a search for lower electronic states (28 atoms): 25 s on 8 vCPUs (AMD EPYC).", "ωB97M-V single point of a molecule in the DFT code, with a search for lower electronic states, 2 runs (28 to 40 atoms): 271 to 355 s each on 16 vCPUs (Intel Xeon).", "rev-vdW-DF2 single points on 8 structures in the DFT code, with a search for lower electronic states (176 atoms): 1,655 s on 16 vCPUs (Intel Xeon).", "optB88-vdW single points on 8 structures in the DFT code, with a search for lower electronic states (176 atoms): 1,098 s on 16 vCPUs (AMD EPYC).", "HSE06-D3(BJ) single points on 8 structures in the DFT code, with a search for lower electronic states (176 atoms): 3,715 s on 16 vCPUs (AMD EPYC).", "ωB97M-V single points on 8 structures in the DFT code, with a search for lower electronic states (176 atoms): 7,400 s on 32 vCPUs (Intel Xeon)."]}